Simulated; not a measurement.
{"formula": "Na2Ge3P3", "space_group": "C2/m", "property": "point defect", "of": {"defect": "N on P's site", "site": ["P", "4i", 0.4356, 0, 0.1288]}, "method": {"name": "r²SCAN supercell at one k-point, searched from several starting structures in PBEsol, corrected for its size, and set against HSE06's band edges", "program": "VASP 6.6.1, with our DFT code for the band edges and the permittivity, and pydefect 0.10.1 for the correction"}, "notes": ["N₂ is taken as no richer than at 1000 K and 1 bar, and all else is at 0 K.", "An electron that might trap itself beside it wasn't sought. Only the nearest neighbours are listed, so longer bonds may be left out.", "The remaining notes are on the crystal's structure and ground state.", "The gap in r²SCAN is typically 20 to 30% too narrow, by our tests."], "caution": "Some of these results are doubtful; see the notes after them.", "structure": {"cell": {"a": 17.614, "b": 3.615, "c": 11.374, "beta": 93.06}, "sites": [["Na", "4i", 0.1531, 0, 0.0345], ["Na", "4i", 0.1674, 0, 0.3608], ["Ge", "4i", 0.01, 0, 0.207], ["Ge", "4i", 0.0433, 0, 0.5885], ["Ge", "4i", 0.3273, 0, 0.2376], ["P", "4i", 0.2522, 0, 0.804], ["P", "4i", 0.373, 0, 0.4373], ["P", "4i", 0.4356, 0, 0.1288]], "relaxed_in": "r²SCAN", "starting_structure": "a calculated one from the Open Quantum Materials Database"}, "values": {"host_band_gap_eV": 1.73, "stable_charges": [0], "transition_levels": [], "formation_energy_with_fermi_level_at_valence_band_top_eV": {"0": 1.47}, "formation_energy_with_fermi_level_in_mid_gap_eV": 1.47, "growth_for_these_energies": {"favours_the_defect": "most", "chemical_potentials_from_elements_at_0_K_eV": {"N": -1.06, "P": -0.39}, "in_equilibrium_with": ["elemental Ge", "solid NaGeP from OQMD", "solid NaPN₂ from the Materials Project"]}}, "ground_state": {"method": "r²SCAN", "program": "our DFT code", "energy_above_hull_meV_per_atom": 0, "magnetic_order": "none"}, "notes_on_the_results": {"notes": ["Charges from +2 to −2 were calculated, in a supercell of 48 atoms whose images lie 10.3 Å apart. There, at one mean-value k-point, away from Γ, VASP relaxed 19 defect structures with PBEsol, and then, with r²SCAN, the best at each charge that the defect held. A relaxation stops, often at its first step in the second functional, once it is predicted to gain under 4 meV more in the first or 8 meV in the second, and that gain is counted. One that runs out of steps may have up to 50 meV left. The size correction (after Kumagai and Oba) uses a static permittivity of 11.3 to 13.0 by axis. Of three sites it is on the one that is lowest at a charge of 0, by 0.21 and 0.27 eV in PBEsol. Its other charges were started only there, and on another site its levels may differ.", "Aligned by the mean electrostatic potential, HSE06's valence-band top lies 0.19 eV below r²SCAN's, and its conduction-band bottom 0.15 eV above r²SCAN's, whose gap is 1.39 eV with the supercell's settings. Unless it is said below, a deep level stays put while those edges move, so its depth changes by that edge's shift.", "The defect is neutral at every Fermi level, with no level in the gap.", "At a charge of 0, it has 3 Ge at 1.91 to 2.01 Å, where P had 3 Ge at 2.33 to 2.38 Å, and lies 0.4 Å off the site.", "With the Fermi level at the valence-band top, the formation energy is 4.61 eV at a charge of +2 and 3.69 eV at +1. By these runs those charges are never stable, and in a larger cell the defect may not keep them."], "on_the_method": {"known_error": "This sort of defect wasn't checked systematically, but donors' levels deeper than 0.1 eV were 0.4 eV from measured ones on average, and anion vacancies' 0.6 eV; formation energies were 0.5 eV off for Schottky and Frenkel pairs, nearly all in halides, and a like calculation of neutral oxygen vacancies was 0.8 eV off."}}, "run_times": {"this_property": ["Our DFT code, r²SCAN single point (16 atoms, 48 k-points): 19 s on 4 vCPUs (Intel Xeon).", "Our DFT code, HSE06 single point with band energies (16 atoms, 60 k-points, bands at 6 k-points): 2.5 min on 32 vCPUs (Intel Xeon).", "Our DFT code, r²SCAN single point with band energies (16 atoms, 60 k-points, bands at 4 k-points): 24 s on 4 vCPUs (Intel Xeon).", "Our DFT code, r²SCAN DFPT Γ-point phonons, permittivity and Born charges with their ground state (16 atoms, 60 k-points, further k-points of its own for the field's response): 80 s on 16 vCPUs (AMD EPYC).", "pydefect, finite-size charge corrections, 28 runs: 2 to 3 s each on 4 vCPUs (AMD EPYC), summing to 64 s.", "Its runs, timed or not, include those on the perfect crystal, and any on an element, but not those behind its hull of competing phases."]}}